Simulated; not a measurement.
{"property": "binding energies and charge levels of a defect pair", "host": "wurtzite GaN", "formula": "GaN", "space_group": "P6_3mc", "defect": "Fe on a site of Ga next to an interstitial Be", "symbol": "Fe_Ga–Be_i", "method": "The defects' values and the gaps are calculated by DFT, and not measured. The main ones are the hybrid HSE06's, with r²SCAN's beside them where those were obtained. The program is the DFT code, a plane-wave PAW code, at 420 eV, with one mean-value k-point in each supercell. In every functional the cell is held at r²SCAN's lattice, and the host's sites and the distances between them are r²SCAN's. At each charge r²SCAN relaxed many starts in the small cell (sites, bonds made or broken, spins and random moves), and the best of those in the main cell. HSE06 then relaxed the best few at the charges that might be stable, with further starts where a carrier might settle on one atom. Charged cells have Kumagai and Oba's correction (Phys. Rev. B 89, 195205), by our own code, with the static permittivity. Band edges are the perfect crystal's in the same functional, a hybrid's from a coarse mesh plus r²SCAN's change to a fine one, and they aren't shifted to the measured gap. As a check of the size, r²SCAN's lowest structures were relaxed again in the large cell. There is no spin–orbit coupling, dispersion term or vibrational energy. Each run's spin is collinear and fixed. Open shells with no net spin were tried only on dangling bonds in a covalent crystal, or where some moments had turned over by themselves. Holes on separate anions were mostly tried only with parallel spins, so their net spin is undecided.", "known_error": "Against 60 measured levels of pairs, most of them in Si and none a deep one in an oxide, this method's HSE06 missed by 0.09 eV on average and by at most 0.42, so close levels or spins may be in the wrong order, and 14 of the 60 came out metastable or at or beyond a band's edge. Against 18 measured binding energies HSE06 missed by 0.21 eV on average and by at most 0.74, nearly always binding too strongly. Other functionals' values weren't checked against measurements. Levels in wide-gap oxides and nitrides are probably less sure, since they move with the share of exact exchange. The large cell moved about 95% of r²SCAN's levels and bindings by 0.09 eV or less, though it tends to move a layered host's further. Searching 61 defects again, with three times the random moves, found a lower state in HSE06 for 5 of them, by 0.2 to 0.5 eV, and at 7 of 183 stable charges.", "definitions": "The two parts are nearest neighbours of their kinds of site, and an interstitial lies beside its partner or on an atom beside it. A binding energy is the separate parts' energy less the pair's, so it's positive where they attract. At a fixed charge the parts share it in the cheapest way that their counted states allow, which may leave a hole (h⁺) or an electron (e⁻) to the crystal. At a given Fermi level each has its own stable charge, and electrons come and go at that level. A neutral defect is the lowest of its neutral state and its charged ones with their carriers given to the crystal, at the band's edge or self-trapped. Each charge has the lowest sites, shape and spin that were found for it, so a level may join states on unlike sites. Levels are thermodynamic. Stable charges, structures and unlabelled values are HSE06's. A level at or just beyond an edge is of a localised state, and may lie inside the real gap, above all where HSE06's is too narrow. Another functional's values are for the same charges, from its own valence band, and may lie outside its own gap. They're left out where no such state was obtained in it, or its lowest isn't counted. A state isn't counted if a carrier has over 30% of its weight spread on the far half of the atoms, so shallow, hydrogen-like levels are missing, and such a donor or acceptor shows as charged across the gap. Nor is one in which the host breaks down at an extreme charge, by joining its anions with more holes than the parts bring or by further atoms leaving their sites, though most that have a milder charge's shape do count, as do most pairs with v_O at +2. Such states weren't searched in full. A state's energy is its cell's less the perfect cell's, with its electrons exchanged at the valence band's top and no reservoir for its atoms. Its nearest atoms are in Å from its middle. An atom's moment is the spin in its share of the cell, which can be a neighbour's dangling bond's. A small v is a vacancy.", "notes_with_values_in_HSE06_unless_they_name_another_method": [], "band_gap_eV": {"HSE06": 3.2, "r2SCAN": 2.35}, "binding_energies": {"at_fixed_charge": [{"reaction": "Fe_Ga(0) + Be_i(+2) → Fe_Ga–Be_i(+2)", "binding_eV": {"HSE06": 0.19, "r2SCAN": 0.2, "r2SCAN_in_the_large_cell": 0.19}}, {"reaction": "Fe_Ga(-1) + Be_i(+2) → Fe_Ga–Be_i(+1)", "binding_eV": {"HSE06": 1.73, "r2SCAN": 1.83, "r2SCAN_in_the_large_cell": 1.82}}, {"reaction": "Fe_Ga(-1) + Be_i(+2) + e⁻ → Fe_Ga–Be_i(0)", "binding_eV": {"HSE06": 1.83}}], "by_fermi_level_in_HSE06": [{"fermi_level": "the valence band's top", "reaction": "Fe_Ga(0) + Be_i(+2) → Fe_Ga–Be_i(+2)", "binding_eV": {"HSE06": 0.19}}, {"fermi_level": "mid-gap", "reaction": "Fe_Ga(0) + Be_i(+2) + e⁻ → Fe_Ga–Be_i(+1)", "binding_eV": {"HSE06": 0.58}}, {"fermi_level": "the conduction band's bottom", "reaction": "Fe_Ga(-1) + Be_i(+2) + e⁻ → Fe_Ga–Be_i(0)", "binding_eV": {"HSE06": 1.83}}], "between_neutral_defects_in_HSE06": {"binding_eV": {"HSE06": 2.27}, "with_their_carriers_in_the_crystal": ["Be_i(+2)"]}}, "stable_charges_in_HSE06": [2, 1, 0], "charge_transition_levels": [{"transition": "(+2/+1)", "above_valence_band_eV": {"HSE06": 1.21, "r2SCAN": 0.87, "r2SCAN_in_the_large_cell": 0.88}, "below_conduction_band_in_HSE06_eV": 1.99}, {"transition": "(+1/0)", "above_valence_band_eV": {"HSE06": 3.1, "r2SCAN": 2.23, "r2SCAN_in_the_large_cell": 2.23}, "below_conduction_band_in_HSE06_eV": 0.09}], "parts_alone": {"Fe_Ga": {"stable_charges_in_HSE06": [0, -1], "charge_transition_levels": [{"transition": "(0/-1)", "above_valence_band_eV": {"HSE06": 2.75, "r2SCAN": 2.51, "r2SCAN_in_the_large_cell": 2.51}, "below_conduction_band_in_HSE06_eV": 0.45}]}, "Be_i": {"stable_charges_in_HSE06": [2], "charge_transition_levels": []}}, "states": [{"method": "HSE06", "charge": 4, "stable_for_fermi_levels_eV": null, "net_spin_μB": 1, "structure": "One Fe lies on a 4-fold site of Ga, with 4 N at 1.71 to 1.87 Å and 1 Be at 2.25 Å. One Be lies between the sites, with 3 N at 1.66 to 1.67 Å, 1 Fe at 2.25 Å and 3 Ga at 2.28 to 2.59 Å. Those two atoms are 2.25 Å apart. Its largest moments, in μB, are 1.17 on Fe.", "energy_eV": {"HSE06": -786.992}, "of_which_Kumagai_Oba_correction_eV": 2.749}, {"method": "HSE06", "charge": 2, "stable_for_fermi_levels_eV": [0.0, 1.21], "net_spin_μB": 5, "structure": "One Fe lies on a 4-fold site of Ga, with 4 N at 1.95 to 2.10 Å. One Be lies between the sites, with 3 N at 1.66 to 1.67 Å and 6 Ga at 2.26 to 2.61 Å. Those two atoms are 3.75 Å apart. Its largest moments, in μB, are 4.14 on Fe, 0.18 on N, 0.18 on N, 0.18 on N and 0.10 on N.", "energy_eV": {"HSE06": -789.466}, "of_which_Kumagai_Oba_correction_eV": 0.767, "nearest_atoms": ["Fe -1.58 -0.91 0.43", "Be 1.58 0.91 -0.43", "N 0.16 0.09 -0.21", "N 3.01 0.07 -0.20", "N 1.57 2.57 -0.20", "N -1.60 -2.76 -0.18", "N -3.20 -0.01 -0.19", "N -1.60 -0.93 2.39", "Ga 3.32 1.92 0.59", "Ga 1.57 -1.12 0.58", "Ga -0.19 1.91 0.58", "Ga 3.18 -0.03 -2.23", "Ga 1.56 2.77 -2.24", "Ga -0.05 -0.03 -2.24"], "next_state_found": {"method": "HSE06", "higher_by_eV": {"HSE06": 0.1}, "net_spin_μB": 5, "structure": "One Be lies between the sites, with 3 N at 1.67 to 1.68 Å, 5 Ga at 2.26 to 2.61 Å and 1 Fe at 2.27 Å. One Fe lies on a 4-fold site of Ga, with 4 N at 1.89 to 2.04 Å and 1 Be at 2.27 Å. Those two atoms are 2.27 Å apart. Its largest moments, in μB, are 4.08 on Fe, 0.20 on N, 0.19 on N, 0.15 on N and 0.15 on N."}}, {"method": "HSE06", "charge": 1, "stable_for_fermi_levels_eV": [1.21, 3.1], "net_spin_μB": 4, "structure": "One Be lies between the sites, with 3 N at 1.65 to 1.77 Å, 1 Fe at 2.23 Å and 4 Ga at 2.27 to 2.61 Å. One Fe lies 0.36 Å from a 4-fold site of Ga, with 4 N at 1.93 to 2.19 Å and 1 Be at 2.23 Å. Those two atoms are 2.23 Å apart. Its largest moments, in μB, are 3.57 on Fe.", "energy_eV": {"HSE06": -788.261}, "of_which_Kumagai_Oba_correction_eV": 0.222, "nearest_atoms": ["Be 0.87 -0.50 -0.49", "Fe -0.87 0.50 0.49", "N -0.47 -1.46 -0.39", "N 1.03 1.14 -0.39", "N 2.40 -1.38 -0.36", "N -2.34 1.35 -0.41", "N -0.62 0.36 2.40", "Ga 0.97 -2.59 0.39", "Ga 2.73 0.46 0.39", "Ga 0.98 1.29 -2.38", "Ga -0.63 -1.50 -2.39", "Ga 2.57 -1.48 -2.37"], "next_state_found": {"method": "HSE06", "higher_by_eV": {"HSE06": 0.21}, "net_spin_μB": 4, "structure": "One Be lies between the sites, with 3 N at 1.66 to 1.74 Å, 1 Fe at 2.07 Å and 2 Ga at 2.24 Å. One Fe lies 0.52 Å from a 4-fold site of Ga, with 4 N at 1.89 to 2.26 Å and 1 Be at 2.07 Å. Those two atoms are 2.07 Å apart. Its largest moments, in μB, are 3.53 on Fe and 0.10 on N."}}, {"method": "HSE06", "charge": 0, "stable_for_fermi_levels_eV": [3.1, 3.2], "net_spin_μB": 3, "structure": "One Be lies 0.76 Å from a 4-fold site of Ga, with 2 N at 1.60 to 1.62 Å, 1 Fe at 2.03 Å and 1 Ga at 2.58 Å. One Fe lies between the sites, with 2 N at 1.83 Å, 1 Be at 2.03 Å and 4 Ga at 2.55 to 2.57 Å. Those two atoms are 2.03 Å apart. Its largest moments, in μB, are 2.81 on Fe.", "energy_eV": {"HSE06": -785.159}, "of_which_Kumagai_Oba_correction_eV": 0, "nearest_atoms": ["Be 0.71 0.41 0.60", "Fe -0.71 -0.41 -0.60", "N 0.31 0.18 2.14", "N 1.80 1.04 -0.41", "N -1.62 1.18 -0.61", "N 0.21 -1.98 -0.61", "Ga -1.43 -2.73 0.15", "Ga -3.09 0.13 0.15", "Ga -1.44 1.08 -2.57", "Ga 0.22 -1.78 -2.57", "Ga 1.87 1.08 2.81", "N -3.01 -1.74 -0.53"], "next_state_found": {"method": "HSE06", "higher_by_eV": {"HSE06": 0.09}, "net_spin_μB": 3, "structure": "One Be lies between the sites, with 4 N at 1.78 to 1.87 Å, 1 Fe at 2.04 Å and 3 Ga at 2.38 to 2.42 Å. One Fe lies 0.73 Å from a 4-fold site of Ga, with 4 N at 1.83 to 2.32 Å, 1 Be at 2.04 Å and 1 Ga at 2.63 Å. Those two atoms are 2.04 Å apart. Its largest moments, in μB, are 2.88 on Fe."}}, {"method": "HSE06", "charge": -1, "stable_for_fermi_levels_eV": null, "net_spin_μB": 2, "structure": "One Be lies 0.68 Å from a 4-fold site of Ga, with 2 N at 1.63 to 1.66 Å and 1 Fe at 1.96 Å. One Fe lies between the sites, with 2 N at 1.82 to 1.84 Å, 1 Be at 1.96 Å and 4 Ga at 2.45 to 2.53 Å. Those two atoms are 1.96 Å apart. Its largest moments, in μB, are 2.02 on Fe.", "energy_eV": {"HSE06": -781.198}, "of_which_Kumagai_Oba_correction_eV": 0.112}], "search": {"charges_tried": [-2, -1, 0, 1, 2, 3, 4], "r2SCAN_relaxations_in_the_small_cell": 436, "r2SCAN_relaxations_in_the_main_cell": 69, "HSE06_relaxations": 20}, "host_crystal": {"lattice": "relaxed in r²SCAN", "primitive_cell_Å": ["3.1830 0.0000 0.0000", "-1.5915 2.7566 0.0000", "0.0000 0.0000 5.1833"], "atoms_Å": ["Ga 0.0000 1.8377 0.0001", "Ga 1.5915 0.9189 2.5917", "N 0.0000 1.8377 1.9530", "N 1.5915 0.9189 4.5447"], "static_permittivity_in_r2SCAN_xx_yy_zz": [9.6, 9.6, 10.6], "supercells": {"small": {"atoms": 72, "nearest_image_Å": 9.9}, "main": {"atoms": 156, "nearest_image_Å": 12.6, "matrix": [[3, -1, 1], [-2, -3, 2], [1, -2, -2]], "k_point": [0.23, 0.27, 0.25]}, "large": {"atoms": 312, "nearest_image_Å": 16.4}}}, "run_times": ["search of many r²SCAN relaxations, four at a time, in the small cell, 11 runs (72 to 73 atoms): 961 to 3,170 s each on 16 vCPUs (AMD EPYC).", "r²SCAN relaxation, in the main cell, 70 runs: 49 to 678 s each on 8 vCPUs (AMD EPYC, Intel Xeon).", "HSE06 band edges, in the primitive cell (4 atoms): 11 s on 32 vCPUs (AMD EPYC).", "r²SCAN band edges, in the primitive cell, 2 runs (4 atoms): 6 to 9 s each on 32 vCPUs (AMD EPYC).", "HSE06 relaxation, in the main cell, 21 runs: 6 to 22 s each on one H100.", "r²SCAN relaxation, in the large cell: 58 s on 32 vCPUs (AMD EPYC).", "r²SCAN relaxation, in the large cell, 3 runs: 9 s each on one H100."]}